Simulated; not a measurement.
{"formula": "Nb2CS2", "space_group": "R-3m", "property": "shifts of the vibrations at Γ with pressure", "method": {"name": "harmonic modes at Γ, from force constants by displacements in r²SCAN+rVV10, in cells with 2% less and more volume, with the shape and atoms relaxed", "program": "The DFT code, with our own scripts for the modes and their slopes", "known_error": "In our only test on a metal, Sb, the slope was nearly twice the measured one, while in 14 insulators without moments, half of 62 measured slopes, all under 10 cm⁻¹ per GPa, were met within 0.4."}, "notes": ["A Grüneisen parameter is −d ln ν/d ln V, and a slope is that times the frequency over the bulk modulus, both at zero pressure and 0 K.", "In our tests, two codes' Grüneisen parameters differed by up to 0.15 for lines above 170 cm⁻¹, and mostly by up to 0.4 for those from 90 to 150, and none under 90 was compared. For a line near 90 cm⁻¹ that pressure softens fast, they were −5.9 and −4.4.", "In our tests on 20 non-magnetic metals in r²SCAN, 1.5 times the k-points along each axis changed the highest line's Grüneisen parameter by 3% or less in 18, and by 10 and 14% in the other two.", "The k-points can move a metal's low modes far: in our tests a denser mesh raised one by half in one metal, and made a large imaginary one real in another."], "caution": "Some of these results are doubtful; see the notes after them.", "values": {"highest_mode_slope_cm-1_per_GPa": 5.4, "highest_mode_gruneisen_parameter": 0.51, "least_gruneisen_parameter_of_modes_from_50_cm-1": 0.28, "modes": [{"frequency_cm-1": 142, "symmetry": "Eg", "allowed_in": "Raman", "gruneisen_parameter": 0.7, "slope_cm-1_per_GPa": 1.9, "kinetic_energy_and_motion": "Nb 77%, S 23%"}, {"frequency_cm-1": 226, "symmetry": "A1g", "allowed_in": "Raman", "gruneisen_parameter": 0.74, "slope_cm-1_per_GPa": 3.1, "kinetic_energy_and_motion": "Nb 63%, S 37%"}, {"frequency_cm-1": 236, "symmetry": "Eg", "allowed_in": "Raman", "gruneisen_parameter": 0.72, "slope_cm-1_per_GPa": 3.2, "kinetic_energy_and_motion": "S 77%, Nb 23%"}, {"frequency_cm-1": 256, "symmetry": "Eu", "allowed_in": "infrared", "gruneisen_parameter": 0.75, "slope_cm-1_per_GPa": 3.6, "kinetic_energy_and_motion": "S 75%, Nb 25%"}, {"frequency_cm-1": 380, "symmetry": "A2u", "allowed_in": "infrared", "gruneisen_parameter": 0.3, "slope_cm-1_per_GPa": 2.1, "kinetic_energy_and_motion": "S 73%, Nb 27%"}, {"frequency_cm-1": 410, "symmetry": "A1g", "allowed_in": "Raman", "gruneisen_parameter": 0.61, "slope_cm-1_per_GPa": 4.7, "kinetic_energy_and_motion": "S 63%, Nb 37%"}, {"frequency_cm-1": 569, "symmetry": "A2u", "allowed_in": "infrared", "gruneisen_parameter": 0.28, "slope_cm-1_per_GPa": 3.0, "kinetic_energy_and_motion": "C 95%; stretches Nb–C"}, {"frequency_cm-1": 570, "symmetry": "Eu", "allowed_in": "infrared", "gruneisen_parameter": 0.51, "slope_cm-1_per_GPa": 5.4, "kinetic_energy_and_motion": "C 95%; stretches Nb–C"}], "bulk_modulus_GPa": 53, "percent_change_of_axes_for_1_percent_of_volume": {"a": 0.09, "c": 0.82}}, "structure": {"cell": {"a": 3.283, "c": 25.682}, "sites": [["Nb", "6c", 0, 0, 0.3797], ["C", "3a", 0, 0, 0], ["S", "6c", 0, 0, 0.2241]], "relaxed_in": "r²SCAN+rVV10", "starting_structure": "a calculated one from the Materials Project"}, "ground_state": {"method": "r²SCAN+rVV10", "program": "dft", "energy_above_hull_meV_per_atom": 36, "magnetic_order": "none"}, "notes_on_the_results": {"notes": ["If it's really a metal, free electrons largely hide the infrared lines.", "A separate calculation of its harmonic spectrum, by frozen waves, found no imaginary mode at its own wavevectors."]}, "run_times": {"this_property": ["r²SCAN+rVV10 relaxation in a fixed cell, 5 runs (5 atoms, 1,250 k-points): from 5 s (3 steps) to 13 s (4 steps) on 16 vCPUs (AMD EPYC), summing to 45 s.", "r²SCAN+rVV10 finite-difference Γ-point phonons with their ground state, 3 runs (5 atoms, 1,250 k-points): 74 to 76 s each on 16 vCPUs (AMD EPYC), summing to 3.8 min.", "Together these used 72 vCPU-minutes."]}}